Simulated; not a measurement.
{"formula": "Cs2HgPuBr6", "space_group": "Pmmn", "property": "magnetic ordering temperature, exchange couplings and magnons", "method": {"name": "r²SCAN+U (U = 1 eV on Pu) fit to collinear orders' energies, with a classical Monte Carlo", "program": "The DFT code and UppASD 6.0.2", "known_error": "Our tests had too few crystals with such spins to give its error."}, "notes": ["The couplings are from the energies of collinear orders, with the relaxed crystal held. 10 runs were made, in cells of up to 40 atoms. The k-meshes have 12 to 24 points.", "The Curie–Weiss temperature is much rougher than an ordering temperature, and can have the wrong sign where couplings compete.", "With the same couplings, quantum spins S would have mean-field and Curie–Weiss temperatures (S + 1)/S times as large as these classical ones.", "With a U the couplings and magnons may still be too strong. Classical spins order too low, which can hide that in the temperature.", "The remaining notes are on the crystal's structure and ground state.", "r²SCAN+U can choose the wrong magnetic order, or give one to a crystal that really has none."], "caution": "Some of these results are doubtful; see the notes after them.", "structure": {"origin_choice": 2, "cell": {"a": 7.917, "b": 11.912, "c": 9.968}, "sites": [["Cs", "4e", 0.25, 0.0231, 0.1853], ["Hg", "2a", 0.25, 0.25, 0.6679], ["Pu", "2b", 0.25, 0.75, 0.8196], ["Br", "4e", 0.25, 0.5166, 0.821], ["Br", "4f", 0.0065, 0.25, 0.3675], ["Br", "4f", 0.5026, 0.25, 0.9824]], "relaxed_in": "r²SCAN+U (U = 1 eV on Pu)", "starting_structure": "a calculated one from the Alexandria database"}, "values": {"neel_temperature_K": null}, "ground_state": {"method": "r²SCAN+U", "program": "dft", "energy_above_hull_meV_per_atom": 129, "magnetic_order": "antiferromagnetic"}, "notes_on_the_results": {"notes": ["The fit is too poor for any of the figures below to be given as a value. Such a misfit comes from couplings of more than two spins, from orbitals that are filled differently in different orders, or from longer couplings than could be fitted.", "They are fitted to E = −Σ J e·e over pairs of unit vectors, so a positive J favours parallel spins. There are 3 couplings, out to 9.6 Å, which take in those of longer bonds. Of the couplings, 2 are too small to tell from none, and taken as none. The fit misses the energies by 0.92 meV per spin, where those energies span 3.6 meV per spin. The spins are Pu 4.0 μB, by the orders' net moments. Spin–orbit coupling is left out, and the functional describes the f moments of Pu badly, so what follows may be far from the truth.", "The chief couplings in meV, each with the first atom's number of such neighbours and how their spins lie: Pu–Pu −0.51 (4 at 9.58 Å, opposed).", "All of one atom's couplings add up to: Pu +2.05 meV. In such a sum each counts as positive where it favours this order. In the model, parallel spins lie 2.1 meV per spin above this order, with the structure held.", "In the model this order is stable against every small turn, so no spiral, canting or other order lies lower.", "In a classical Monte Carlo (UppASD) it orders at 3.4 K, against 7.9 K in mean field. In one direction its order has next to no stiffness, since its layers or chains are hardly coupled or since couplings cancel, and a lone layer or chain of such spins never quite orders. So the Monte Carlo's figure is only an estimate: the temperature at which the order spreads across the finite sample that was simulated, or across one of its layers. Whether and where the real crystal orders would depend on its anisotropy and on quantum fluctuations, which are left out. The Curie–Weiss temperature is −7.9 K for these classical spins.", "Magnons, by UppASD's linear spin-wave theory without anisotropy: their band is 1.0 meV wide, and long waves travel at 0.93 km/s in the fastest direction. The long waves' speed in the slowest direction couldn't be settled. But the long waves depend too much on distant couplings for that to be given as a value.", "The remaining notes are on the crystal's structure and ground state.", "The ground state's moments on plutonium are the spins alone, without the orbital moments that spin–orbit coupling brings. The real moments on plutonium, and their order, may be quite different, or they may vanish.", "The ground state's band edges weren't searched for again with spin–orbit coupling, so its gap with that may be too wide."]}, "run_times": {"this_property": ["r²SCAN+U single point, 10 runs (spin-polarised): from 52 s (20 atoms, 24 k-points) to 13 min (40 atoms, 16 k-points) on 16 vCPUs (Intel Xeon), summing to 39 min.", "UppASD, classical Heisenberg Monte Carlo temperature scan with the model's ground state and spin waves (4 spins and 8 couplings per cell, supercells of some thousands of spins): 33 s on 16 vCPUs (AMD EPYC).", "Together these used 10 vCPU-hours."]}}